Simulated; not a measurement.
{"material": "amorphous Sb₁₇Ge₅Se₄₆Te₃₂", "nominal_atomic_percent": {"Ge": 5.0, "Sb": 17.0, "Se": 46.0, "Te": 32.0}, "how_its_cells_were_made": "A learned potential (a NEP) cooled 6 melts of about 100 atoms (starting temperature 1200 K) at 0.7 K/ps, under 0.3 GPa, and another, PET-MAD, annealed them. VASP, in r²SCAN+rVV10 without spin, then relaxed each glass's atoms and volume at 0 K. The melts were cooled under a load, which was chosen to bring six trial glasses near their measured densities. So fast a quench leaves more disorder than a real glass has, and the composition may really crystallise or unmix.", "cell": "Number 3 of 6. One cell's values scatter about the glass's.", "atoms_in_the_cell": {"Ge": 5, "Sb": 16, "Se": 45, "Te": 31}, "structure": {"method": "A learned potential's quench, last relaxed in r²SCAN+rVV10 by our DFT code.", "cubic_cell_side_angstrom": 14.701, "positions_angstrom": {"Ge": [[0.04, 11.96, 14.13], [2.68, 9.37, 14.14], [4.78, 3.04, 7.12], [13.01, 11.63, 8.51], [6.83, 2.97, 0.69]], "Sb": [[12.69, 12.83, 2.73], [10.08, 0.1, 7.55], [3.36, 6.47, 8.02], [6.32, 3.85, 11.8], [3.34, 4.54, 0.49], [1.7, 3.01, 8.67], [7.98, 2.88, 5.95], [14.55, 7.58, 14.12], [11.01, 4.93, 2.17], [2.06, 10.16, 7.73], [7.81, 6.73, 9.89], [4.54, 0.7, 14.06], [14.19, 3.94, 0.71], [0.24, 12.93, 6.02], [12.36, 10.52, 12.12], [9.54, 5.79, 13.19]], "Se": [[12.47, 2.94, 3.26], [2.64, 3.72, 6.31], [13.32, 6.19, 1.83], [5.42, 6.11, 10.73], [13.66, 14.52, 4.42], [9.27, 7.25, 1.11], [1.87, 7.92, 1.13], [4.13, 2.2, 9.25], [8.54, 2.75, 2.37], [2.36, 14.49, 5.73], [2.72, 12.35, 9.11], [3.38, 2.91, 13.08], [7.45, 12.2, 12.6], [1.79, 5.33, 9.85], [3.56, 8.76, 9.29], [11.72, 2.37, 10.07], [13.35, 10.27, 0.21], [4.32, 14.36, 11.68], [4.81, 2.67, 1.87], [5.78, 1.49, 5.65], [8.57, 2.06, 8.35], [11.02, 3.74, 14.55], [9.98, 0.82, 5.11], [14.04, 14.09, 0.34], [8.89, 4.2, 11.19], [14.38, 10.88, 3.42], [6.66, 5.17, 3.16], [13.9, 13.83, 8.26], [1.14, 7.23, 6.78], [6.4, 4.75, 7.22], [6.9, 8.79, 8.17], [8.19, 12.96, 7.05], [0.84, 5.15, 13.47], [2.3, 11.7, 0.15], [14.51, 9.9, 9.11], [14.4, 12.12, 11.82], [11.12, 11.37, 9.8], [1.62, 3.56, 2.19], [1.44, 8.73, 12.28], [11.83, 6.97, 12.52], [11.88, 11.17, 6.37], [6.6, 5.03, 14.17], [8.37, 8.1, 12.0], [8.84, 13.66, 1.91], [7.11, 1.27, 13.77]], "Te": [[2.76, 13.41, 3.35], [9.91, 12.72, 4.06], [4.92, 12.18, 12.93], [1.58, 7.66, 4.28], [8.44, 10.48, 0.5], [13.01, 9.4, 4.96], [3.74, 9.93, 4.38], [4.48, 13.22, 7.53], [1.23, 1.08, 14.16], [10.9, 5.2, 8.09], [12.89, 1.69, 12.11], [5.91, 9.87, 1.5], [13.73, 4.5, 4.86], [10.09, 1.12, 1.13], [10.07, 10.07, 2.75], [12.51, 7.41, 8.59], [6.39, 11.22, 4.33], [4.02, 5.97, 3.69], [5.17, 7.78, 5.47], [6.85, 13.04, 9.2], [9.17, 8.95, 6.96], [9.55, 6.54, 5.7], [7.86, 7.39, 3.24], [5.43, 13.54, 3.08], [5.18, 8.82, 13.63], [10.79, 14.48, 11.84], [13.6, 6.17, 10.82], [0.8, 0.71, 11.45], [12.93, 3.4, 7.23], [7.46, 10.58, 10.51], [10.86, 12.43, 13.61]]}}, "density": {"method": "The volume that VASP's r²SCAN+rVV10 gave after the learned potential's quench.", "known_error": "It was about 4% under the measured density in 32 chalcogenide glasses and films.", "g_per_cm3": 5.13}, "thermal_conductivity": {"method": "Calculated by the harmonic theory of Allen and Feldman, in r²SCAN+rVV10 without spin, by our plane-wave PAW DFT code. That relaxed the cell's atoms again at its volume, to 0.003 eV/Å, and found its force constants by perturbation theory, at 300 eV and Γ. They were interpolated to 4×4×4 wavevectors. The long-ranged forces of the Born charges are left out in this cell, where the filled and empty levels at that k-point, which may be a defect's, lie within 0.5 eV, and the levels there are smeared by 0.05 eV. A mode's diffusivity sums its couplings to the others by the heat flux, and we gave that sum's delta function a Gaussian's standard deviation of 0.31 meV, which is four spacings of the lower half of the modes. The modes have Bose–Einstein statistics, and the structure is frozen at every temperature. Anharmonicity, the long free paths of sound waves, any electrons' heat and a film's interfaces are left out.", "known_error": "It usually reads low, and it failed its check on changes. For about 35 chalcogenide glasses and films at room temperature, it gave a median of about 0.75 of the measured value, and 0.6 to 1.15 for eight in ten. Most bulk selenides read about 0.7, as did Ge₂Sb₂Te₅, the best-measured film, while one laboratory's films and two Te-rich glasses mostly read high. It followed the changes among bulk Ge–Ga–Se glasses, but among like tellurides it did worse than assuming none. Other temperatures are unchecked, and many such glasses soften or crystallise below 600 K.", "at_300_k_w_per_m_k": 0.138, "along_x_y_and_z_at_300_k_w_per_m_k": [0.153, 0.133, 0.127], "by_temperature_w_per_m_k": {"100 K": 0.129, "150 K": 0.134, "200 K": 0.136, "250 K": 0.137, "300 K": 0.138, "400 K": 0.138, "500 K": 0.139, "600 K": 0.139}}, "run_times": ["r²SCAN+rVV10 relaxation, perturbation theory and Allen–Feldman sums in our DFT code (97 atoms): 1,347 s on 16 vCPUs (AMD EPYC)."]}